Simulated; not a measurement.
{"formula": "ScPtIn4", "space_group": "Cmcm", "property": "optical response and colour of a metal", "method": {"name": "r²SCAN", "program": "dft", "known_error": "In our tests on 21 metals, its reflectance near 633 nm missed the measured one by 4 percentage points in the median, but by 19 to 28 in copper, TiN and AuAl₂, and in an earlier test by 38 in VN."}, "notes": ["The spectrum is that of independent particles, without local fields or spin–orbit coupling. The free electrons' damping isn't calculated, but taken as 0.1 eV. The transitions between bands are smeared by 0.1 eV, and their lifetimes, which would smooth peaks and dips, are left out.", "A reflectance is a flat surface's at normal incidence, and the colour is that of its mirror reflection in daylight. They and ε are means over polarisations. The film is free-standing and has that mean ε, and the sunlight is AM1.5G. The sphere is far smaller than the wavelength, and a value for a range is a mean over photon energy.", "The lowest plasmon is taken as the first energy at which ε₁ rises through zero with an ε₂ under 2, or under 5 if that zero is sharp. The strongest peak of energy loss can lie far higher. Over 8 eV ε₁ often grazes zero, so the plasmon can be many eV wide, and another zero could have counted. Its energy hasn't been tested against measurement."], "structure": {"cell": {"a": 4.262, "b": 15.849, "c": 7.924}, "sites": [["Sc", "4c", 0, 0.365, 0.25], ["Pt", "4c", 0, 0.7361, 0.25], ["In", "4a", 0, 0, 0], ["In", "4c", 0, 0.5594, 0.25], ["In", "8f", 0, 0.1805, 0.0501]], "relaxed_in": "r²SCAN", "starting_structure": "a calculated one from the Alexandria database"}, "values": {"unscreened_plasma_energy_of_free_electrons_eV": 3.93, "least_unscreened_plasma_energy_over_polarisations_eV": 2.92, "polarisation_of_plasmon_and_onset": "along a", "lowest_plasmon_eV": 12.19, "interband_onset_eV": null, "reflectance_percent": {"450 nm": 64, "550 nm": 64, "633 nm": 63, "650 nm": 63}, "permittivity_at_633_nm": {"ε1": -2.6, "ε2": 33}, "interband_ε2": {"0.5 eV": 72, "0.75 eV": 58, "1 eV": 38, "1.25 eV": 36, "1.5 eV": 32, "2 eV": 32, "3 eV": 17, "5 eV": 5.6}, "plasmonic_quality_−ε1/ε2_at_633_nm": 0.08, "colour_CIELAB": {"L*": 84, "a*": 0, "b*": 0, "C*": 0}, "sunlight_absorbed_by_an_opaque_piece_percent": 36, "daylight_through_a_10_nm_film_percent": 14, "width_of_hyperbolic_range_eV": 0.0, "absorption_of_a_small_sphere_in_water_um2_per_um3": {"400 to 700 nm": 11, "700 to 1350 nm": 3.9}, "mean_interband_ε2_from_800_to_2500_nm": 45}, "ground_state": {"method": "r²SCAN", "program": "dft", "energy_above_hull_meV_per_atom": 78, "magnetic_order": "none"}, "notes_on_the_results": {"notes": ["The free electrons' plasma energy is 3.93 eV (4.7 along a, 2.9 along b and 4.0 along c). The plasmon is given for light polarised along a, where the crystal conducts best. That polarisation's ε₁ first rises through zero at 1.77 eV, but with an ε₂ of 24 that is too damped to count as a plasmon. The lowest zero that is sharp, or has little loss, is the plasmon at 12.19 eV.", "For light polarised along a, the ε₂ of the transitions between bands is already over 1 at 0.3 eV, the lowest energy that is looked at, so no onset is given. A clear window, in which it stays under 1 just above the plasmon, is looked for only where the plasmon lies under 5 eV.", "At 633 nm, by axis, ε is −1.6 + 27i along a, 5.7 + 39i along b and −12 + 33i along c. Depending on the polarisation, it reflects 59% along a, 62% along b and 68% along c, a contrast of 9 points.", "The absorption of a small sphere of it in water has no strong, clear peak between 0.5 and 5 eV, but rises to 96 μm² per μm³ by 5 eV. The sphere's plasmon needs ε₁ near −3.5 and a small ε₂.", "From 0.59 eV to 2.16 eV, ε₁ is negative for one polarisation and positive for another. But to count as hyperbolic it has to be larger in size than ε₂ in both, and no such range is 0.05 eV wide. Within that stretch it comes nearest at 1.02 eV, where ε is −15 + 39i along a, 12 + 32i along b and −8.8 + 47i along c."]}, "run_times": {"this_property": ["r²SCAN single point with independent-particle optics (12 atoms, 240 k-points, 60-point k-mesh for the optics, 178 bands, k·p interpolation between the k-points): 3.3 min on 4 vCPUs (Intel Xeon)."]}}